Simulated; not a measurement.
{"material": "Fm-3m Pd(110) on Cmcm HfTe₅(010)", "family": "joints between two conductors", "design": {"substrate": "HfTe5", "film": "Pd", "fit": 1}, "method": "One abrupt interface between two stoichiometric slabs in vacuum, at 0 K, with the film strained to the substrate. Indices are on the axes of each space group's standard setting. Each crystal was relaxed beforehand in r²SCAN+rVV10 in VASP. The learned potential PET-MAD ranked its faces and endings, and with D3 chose the arrangement, and but for magnetic metals and some other magnets set the film's thinning and inner displacements and each slab's far face, which DFT holds as they are. r²SCAN+rVV10 in our DFT code (PAW, 480 eV, dipole correction) relaxed up to 6 Å on each side of the interface, and the same atoms of each slab alone, for up to three pairs of endings. The values are those of the pair with the highest work of separation less the cost of its two cuts, which is the potential's less what the bare slabs gain in DFT.", "check_against_measurements": {"summary": "The works were compared with published values for 30 pairs. The 6 pairs of solid elements, whose values rest on estimated surface energies, were 0.27 J/m² off (root mean square), but the 24 of a metal on a carbide, nitride or boride, mostly measured as liquid drops and then raised by 28% (the median by which the solid metals' calculated surface energies exceed their liquids' measured surface tensions), were 1.3 J/m² too high on average, and their differences hardly beat predicting none (1.15 against 1.26 J/m²). The work functions of 41 faces, nearly all of elements, were 0.31 eV off, and 0.11 eV too low on average. Works between other compounds, and the distance, are unchecked. About a fifth of the library was added after this comparison: most of its magnets, ordered alloys and semimetals, every crystal of over 24 atoms, and those with Pr, Nd or a noble gas.", "properties": {"work of separation": {"bar": "missed, with an error in a change of 1.18 J/m², against a bar of 0.45 and 1.44 for predicting no change", "least_change_taken_as_resolved": "1.45 J/m²"}, "contact potential": {"bar": "missed, with an error in a change of 0.41 eV, against a bar of 0.30 and 0.82 for predicting no change", "least_change_taken_as_resolved": "0.45 eV"}}}, "warnings": ["Nothing tests how far the two crystals would react in time, or whether this interface could be grown. Other faces, endings or oxygen contents can give very different values."], "caution": "Some of these results are doubtful; see the notes after them.", "substrate": {"formula": "HfTe5", "space_group": "Cmcm", "lattice_lengths_A": [3.994, 14.745, 13.71], "face": "(010)", "cells_in_the_ending": 1, "outer_planes_before_relaxing": "Te₂, HfTe at 1.5 Å, Te₂ at 2.1 Å", "on_the_relaxed_bare_face": "each element's outermost atom lies at a depth of 0.0 Å for Te and 1.7 Å for Hf", "bare_work_function_eV": 4.5}, "film": {"formula": "Pd", "space_group": "Fm-3m", "lattice_lengths_A": [3.897, 3.897, 3.897], "face": "(110)", "cells_in_the_ending": 1, "outer_planes_before_relaxing": "Pd, Pd at 1.4 Å, Pd at 2.8 Å", "note": "The lattice lengths are the unstrained crystal's, and the bare levels the strained film's.", "bare_work_function_eV": 4.83}, "fit": "5 cells of Pd(110) on 1 of HfTe₅(010), with [001] along [100], in 54.8 Å² and 69 atoms; the film is strained by +2.5% and −0.5% in the plane and −0.9% along its normal", "values": {"work_of_separation_J_per_m2": 1.92, "shortest_distance_across_A": 2.55, "contact_potential_eV": 0.33}, "standard_errors": {"contact_potential_eV": 0.11}, "definitions": {"work_of_separation_J_per_m2": "The energy to part the interface into two relaxed slabs, with the film still strained.", "shortest_distance_across_A": "The shortest distance between an atom of the substrate and one of the film.", "contact_potential_eV": "The film's work function less the substrate's, on the bare faces that join.", "standard_errors": "Rough allowances for tied endings, a field in a slab, charge in r²SCAN's bands or a semimetal's gap on the k-mesh. They aren't statistical, and leave out the method's own error."}, "search": ["the learned potential PET-MAD, with D3's dispersion, relaxed 32 placings, and has a work of separation of 1.96 J/m² for this one", "HfTe₅ ends, before relaxing and in one cell of its face, in Te₂, HfTe at 1.5 Å, Te₂ at 2.1 Å"], "other_endings": [], "bonding": "shortest distance across 2.55 Å (Pd–Te, the film's atom first); contacts within 1.17 times their covalent radii and 0.7 Å of both atoms' shortest: Pd–Te 25.6 per nm² at 2.55–2.93 Å, Pd–Hf 1.8 per nm² at 2.81 Å", "structure": {"cell_A": [[3.994, 0.0, 0.0], [0.0, 13.71, 0.0], [0.0, 0.0, 38.4]], "symbols": "Te Te Te Hf Te Te Te Te Hf Te Te Te Te Te Te Hf Te Te Te Te Hf Te Te Te Pd Pd Pd Pd Pd Pd Pd Pd Pd Pd Pd Pd Pd Pd Pd Pd Pd Pd Pd Pd Pd Pd Pd Pd Pd Pd Pd Pd Pd Pd Pd Pd Pd Pd Pd Pd Pd Pd Pd Pd Pd Pd Pd Pd Pd", "substrate_atoms": 24, "positions_from_the_learned_potential_A": [[1.99, 2.04, 7.1], [1.99, 4.8, 7.09], [3.99, 10.29, 8.43], [3.99, 3.43, 8.78], [1.99, 7.73, 9.12], [1.99, 12.84, 9.13], [3.99, 5.97, 10.32], [3.99, 0.89, 10.32], [2.0, 10.28, 10.63], [1.99, 3.44, 10.97], [0.0, 11.66, 12.32], [0.0, 8.9, 12.32], [3.99, 2.05, 14.42], [3.99, 4.81, 14.42], [1.97, 10.58, 15.59], [2.0, 3.51, 16.09], [3.98, 8.03, 16.01], [3.96, 13.15, 16.57], [1.98, 6.22, 17.2], [1.99, 1.24, 18.22], [3.96, 10.45, 17.66], [3.99, 3.93, 18.24], [1.94, 11.89, 19.41], [1.94, 8.57, 19.36], [3.94, 2.01, 31.31], [1.94, 3.38, 30.07], [3.94, 2.02, 28.67], [1.94, 3.39, 27.32], [3.93, 2.02, 25.99], [1.94, 3.37, 24.59], [3.94, 2.01, 23.14], [1.94, 3.32, 21.79], [3.96, 1.96, 20.05], [3.94, 4.75, 31.31], [1.94, 6.13, 30.07], [3.94, 4.76, 28.67], [1.94, 6.13, 27.32], [3.93, 4.76, 25.99], [1.94, 6.1, 24.64], [3.94, 4.72, 23.27], [1.94, 6.08, 21.91], [3.94, 4.7, 20.63], [3.94, 7.5, 31.31], [1.94, 8.87, 30.07], [3.94, 7.5, 28.67], [1.94, 8.87, 27.32], [3.93, 7.5, 25.99], [1.94, 8.86, 24.64], [3.94, 7.46, 23.3], [1.94, 8.85, 21.97], [3.94, 7.35, 20.54], [3.94, 10.24, 31.31], [1.94, 11.61, 30.07], [3.94, 10.24, 28.67], [1.94, 11.61, 27.32], [3.93, 10.24, 25.99], [1.94, 11.62, 24.65], [3.94, 10.22, 23.31], [1.94, 11.59, 22.0], [3.94, 10.21, 20.46], [3.94, 12.98, 31.31], [1.94, 0.64, 30.07], [3.94, 12.98, 28.67], [1.94, 0.64, 27.32], [3.93, 12.98, 25.99], [1.94, 0.67, 24.6], [3.94, 13.0, 23.33], [1.94, 0.67, 21.84], [3.94, 13.08, 20.63]], "relaxed_positions_A": [[1.99, 2.04, 7.1], [1.99, 4.8, 7.09], [3.99, 10.29, 8.43], [3.99, 3.43, 8.78], [1.99, 7.73, 9.12], [1.99, 12.84, 9.13], [3.99, 5.97, 10.32], [3.99, 0.89, 10.32], [2.0, 10.28, 10.63], [1.99, 3.44, 10.97], [0.0, 11.66, 12.32], [0.0, 8.9, 12.32], [3.99, 2.05, 14.42], [3.99, 4.81, 14.42], [1.96, 10.59, 15.62], [2.0, 3.5, 16.07], [3.98, 8.03, 16.06], [3.97, 13.14, 16.59], [1.99, 6.18, 17.22], [2.0, 1.25, 18.17], [3.96, 10.43, 17.71], [3.99, 3.9, 18.26], [1.95, 11.92, 19.43], [1.95, 8.57, 19.39], [3.95, 2.02, 31.35], [1.95, 3.39, 30.12], [3.94, 2.02, 28.71], [1.95, 3.39, 27.36], [3.94, 2.02, 26.03], [1.95, 3.37, 24.62], [3.94, 2.02, 23.16], [1.95, 3.35, 21.83], [3.95, 2.01, 20.12], [3.95, 4.76, 31.35], [1.95, 6.13, 30.12], [3.94, 4.76, 28.71], [1.95, 6.13, 27.36], [3.94, 4.76, 26.03], [1.95, 6.11, 24.67], [3.94, 4.73, 23.31], [1.95, 6.1, 21.94], [3.94, 4.73, 20.67], [3.95, 7.5, 31.35], [1.95, 8.88, 30.12], [3.94, 7.51, 28.71], [1.95, 8.88, 27.36], [3.94, 7.51, 26.03], [1.95, 8.87, 24.67], [3.94, 7.47, 23.35], [1.95, 8.87, 22.0], [3.94, 7.38, 20.61], [3.95, 10.24, 31.35], [1.95, 11.62, 30.12], [3.94, 10.25, 28.71], [1.95, 11.62, 27.36], [3.94, 10.25, 26.03], [1.95, 11.62, 24.68], [3.94, 10.24, 23.34], [1.95, 11.61, 22.03], [3.94, 10.23, 20.51], [3.95, 12.99, 31.35], [1.95, 0.65, 30.12], [3.94, 12.99, 28.71], [1.95, 0.65, 27.36], [3.94, 12.99, 26.03], [1.95, 0.68, 24.63], [3.94, 13.02, 23.35], [1.95, 0.69, 21.85], [3.95, 13.11, 20.65]], "largest_force_eV_per_A": 0.013}, "notes_on_the_results": {"warnings": ["HfTe₅ has few states at its Fermi level, which its faces, strain or doping can therefore move, and it's calculated without spin–orbit coupling. On this k-mesh its slab shows a gap of 0.21 eV, within which that level is unsure, and the standard errors allow half of it."]}, "run_times": ["structure search with the learned potential PET-MAD and D3 (69 atoms): 119 s on 16 vCPUs (AMD EPYC).", "r²SCAN+rVV10 relaxation of a slab in our DFT code, 3 runs (24 to 69 atoms): 31 to 182 s each on 16 vCPUs (AMD EPYC).", "r²SCAN+rVV10 single point of a slab in our DFT code, 3 runs (24 to 69 atoms): 101 to 493 s each on 16 vCPUs (AMD EPYC, Intel Xeon)."]}